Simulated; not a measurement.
{"formula": "Rb6I3Br2Cl", "space_group": "C2/m", "property": "Bader charges", "method": {"name": "r²SCAN+rVV10, with Bader's analysis of the density", "program": "our DFT code", "known_error": "In our tests on over 100 crystals, our DFT code's and VASP's mean charges of an element differed by 0.01 e in the median, and by about 0.3 e at most, in perchlorates, where our DFT code's match a calculation with all the electrons."}, "notes": ["A Bader charge is not an oxidation state: in a salt it's usually smaller, and in an alloy it also counts how the atoms share the space.", "Our own script averages the atoms' charges, and gives any maximum of the density on a bond between two like atoms of a non-metal or metalloid to those atoms.", "The values leave out spin–orbit coupling.", "The remaining notes are on the crystal's structure and ground state.", "The gap of a halide in r²SCAN+rVV10 is typically 25 to 35% too narrow, by our tests.", "With spin–orbit coupling a gap in r²SCAN+rVV10 is usually too narrow, so it needn't be nearer the real one than the gap without."], "structure": {"cell": {"a": 21.654, "b": 4.958, "c": 9.944, "beta": 103.46}, "sites": [["Rb", "4i", 0.1588, 0, 0.591], ["Rb", "4i", 0.1709, 0, 0.0735], ["Rb", "4i", 0.4973, 0, 0.2686], ["I", "2a", 0, 0, 0], ["I", "4i", 0.3316, 0, 0.6653], ["Br", "4i", 0.3345, 0, 0.1681], ["Cl", "2c", 0, 0, 0.5]], "relaxed_in": "r²SCAN+rVV10", "starting_structure": "a calculated one from the Alexandria database"}, "values": {"mean_charges_e": {"Rb": 0.83, "I": -0.81, "Br": -0.84, "Cl": -0.87}, "mean_basin_volumes_Å3": {"Rb": 30.1, "I": 62.4, "Br": 49.4, "Cl": 42.8}}, "ground_state": {"method": "r²SCAN+rVV10", "program": "our DFT code", "energy_above_hull_meV_per_atom": 11, "magnetic_order": "none"}, "run_times": {"this_property": ["Our DFT code, r²SCAN+rVV10 single point with Bader charges (12 atoms, 96 k-points): 24 s on 16 vCPUs (Intel Xeon)."]}}